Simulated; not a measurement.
{"formula": "Ba3Cr2O8", "space_group": "R-3m", "property": "relaxed structure and ground state", "method": {"name": "PBEsol", "program": "dft", "in_general": "The crystal is relaxed with density functional theory in a plane-wave PAW code, using PBEsol, a GGA functional, with spin. DFT starts from a learned potential's guess (PET-MAD or PET-OMat) where that lies near the starting structure, and from the starting structure too where the guess goes far. A few collinear magnetic orders are tried wherever a moment survives, and the relaxation keeps the starting symmetry unless such an order lowers it. All this is at 0 K, for perfectly ordered crystals, without zero-point energy, spin–orbit coupling, a Hubbard U or long-range dispersion forces.", "caveats": ["The ground state's runs didn't search the filling of the open d or f shell, so a state of lower energy, perhaps with a gap, may have been missed."]}, "caution": "Some of these results are doubtful; see the notes after them.", "values": {"volume_Å3_per_atom": 15.22, "density_g_per_cm3": 5.41, "formation_energy_eV_per_atom": -2.573, "band_gap_eV": 0.0, "magnetic_order": "ferromagnetic", "net_spin_moment_μB_per_formula_unit": 2.0, "largest_atomic_spin_moment_μB": 0.7}, "structure": {"cell": {"a": 5.684, "c": 21.211}, "sites": [["Ba", "3a", 0, 0, 0], ["Ba", "6c", 0, 0, 0.2059], ["Cr", "6c", 0, 0, 0.407], ["O", "6c", 0, 0, 0.3278], ["O", "18h", 0.1621, 0.8379, 0.5653]], "relaxed_in": "PBEsol", "starting_structure": "a measured one from the Crystallography Open Database", "before_relaxation": {"space_group": "R-3m", "cell": {"a": 5.745, "c": 21.388}, "sites": [["Ba", "3a", 0, 0, 0], ["Ba", "6c", 0, 0, 0.2059], ["Cr", "6c", 0, 0, 0.407], ["O", "6c", 0, 0, 0.3287], ["O", "18h", 0.1617, 0.8383, 0.5654]]}}, "measured": ["Measured at an unlisted temperature: a = 5.745 Å and c = 21.388 Å (Aczel et al., Acta Crystallographica E, 2007; COD 2216715). The relaxed volume is 2.9% smaller. In the measured cell, the relaxed fractional coordinates put every atom within 0.02 Å of its measured place."], "notes_on_the_results": {"notes": ["Relaxed Ba₃Cr₂O₈: space group R-3m, 13 atoms in the primitive cell, 15.22 Å³ per atom, 5.41 g/cm³", "Neighbours: Ba1 has 12 O (6 at 2.73 and 6 at 3.28 Å). Ba2 has 10 O (1 at 2.59, 3 at 2.78 and 6 at 2.90 Å). Cr has 4 O (1 at 1.68 and 3 at 1.70 Å) [CrO₄ tetrahedron]. O1 has 1 Cr at 1.68 Å and 4 Ba (1 at 2.59 and 3 at 3.28 Å). O2 has 1 Cr at 1.70 Å and 4 Ba (1 at 2.73, 1 at 2.78 and 2 at 2.90 Å). The shortest Ba–Cr distance is 3.47 Å, Ba–Ba 3.68 Å and Cr–Cr 3.95 Å.", "Formation energy: −2.573 eV per atom, from bcc Ba (space group Im-3m), bcc Cr (space group Im-3m) and O₂ molecules.", "Magnetism: ferromagnetic, with a net moment of 2.00 μB per formula unit (μ₀M = 0.118 T). The moments within atomic spheres, whose radii are about 0.4 of each atom's shortest bond and so grow with it, are Cr 0.70 μB.", "This is the lowest state found from 19 collinear starts. On the structure relaxed from parallel spins, rougher runs with fewer k-points give the states these energies in meV per Cr, by the share of Cr–Cr pairs that are opposed: parallel, 0; all at 3.95 Å and none at 4.53 Å, +6.0; none at 3.95 Å and all at 4.53 Å, +7.5; all at 3.95 Å and all at 4.53 Å, +9.0. With the full k-points, and relaxed only where that promised a gain, the best other state lies 6.1 meV per Cr higher. The list leaves out further states, from +13.4 up.", "The Cr ions lie on a symmetry axis with their d level partly filled. Uniform strains that split it led to no clearly lower state, but no run started from a Jahn–Teller distortion that alternates from ion to ion. So PBEsol could have missed a gap that needs such a distortion, or an order of the orbitals or charges.", "Band gap (PBEsol): none, so it is a metal. The density of states at the Fermi level, averaged over about 0.1 eV, is 0.85 per eV per atom. Its spin polarisation is 100%, in favour of the majority spin. It is a half-metal: the minority spin has a gap of 3.56 eV, with the Fermi level 2.95 eV above the gap's lower edge."]}, "run_times": {"this_calculation": ["PBEsol single point, 19 runs: from 2 s (13 atoms, 108 k-points, light settings) to 17 s (13 atoms, 108 k-points, spin-polarised, light settings) on 4 vCPUs (AMD EPYC), summing to 2.6 min.", "PBEsol single point, 9 runs (spin-polarised): from 5 s (26 atoms, 54 k-points, light settings) to 62 s (52 atoms, 64 k-points, light settings) on 16 vCPUs (AMD EPYC), summing to 2.5 min.", "PBEsol relaxation, 3 runs (13 atoms, spin-polarised): from 22 s (196 k-points, 8 steps) to 51 s (200 k-points, 12 steps) on 16 vCPUs (AMD EPYC), summing to 1.7 min.", "PBEsol single point with band energies, 3 runs (13 atoms, 784 k-points, spin-polarised): from 10 s (bands at 11 k-points) to 24 s (bands at 154 k-points) on 16 vCPUs (AMD EPYC), summing to 45 s.", "Together these used 88 vCPU-minutes."]}}